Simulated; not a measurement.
{"formula": "Y2Ni3GaGe4", "space_group": "P-4m2", "property": "relaxed structure and formation energy", "method": {"name": "r²SCAN", "program": "dft", "known_error": "On alloys and other crystals with few anions or none in our tests, it missed measured formation enthalpies by 0.05 eV per atom and volumes by 1.5% on average. Its competing phases and elements may have used any of our builds. Put on one zero, their energies agreed within 0.13 meV per atom in nine of ten, but about one magnetic run in fifty ended in another state."}, "notes": ["A learned potential took the relaxation's first steps, and DFT finished it. No distortion of lower symmetry was looked for, except any that an order of spins or orbitals brings, so the crystal may be unstable against one.", "The hull is built from a list of measured and predicted phases of these elements, in the same method. Most of those were relaxed by a learned potential and then loosely by DFT, which in a few left the potential's cell as it was.", "In our tests the cohesive energies of 22 transition metals missed by 0.4 eV per atom on average, and a compound carries its elements' errors in proportion.", "The states at the Fermi level are averaged over about 0.1 eV.", "A label such as Ni1 counts that element's sites, in the structure's order.", "Our list of phases has no other structure of this formula, so none was compared."], "values": {"formation_energy_eV_per_atom": -0.658, "energy_above_hull_meV_per_atom": 29, "cohesive_energy_eV_per_atom": 4.71, "band_gap_eV": 0.0, "states_at_fermi_level_per_eV_per_atom": 0.35, "unenhanced_sommerfeld_coefficient_mJ_per_K2_per_mol_of_atoms": 0.83, "density_g_per_cm3": 7.26, "volume_Å3_per_atom": 16.33, "magnetic_order": "none", "dimensions_of_bonding": 3, "is_polar": false, "nearest_neighbours_Å": {"Ni–Ge": 2.31, "Ga–Ge": 2.5, "Y–Ge": 3.06}, "neighbours": {"Y": "8 Ge (4 at 3.06 and 4 at 3.15 Å), 6 Ni (4 at 3.07 and 2 at 3.31 Å) and 2 Ga at 3.31 Å", "Ni1": "4 Ge at 2.50 Å, 4 Ga at 2.84 Å and 4 Y at 3.31 Å", "Ni2": "5 Ge (1 at 2.31 and 4 at 2.37 Å) and 4 Y at 3.07 Å", "Ga": "4 Ge at 2.50 Å, 4 Ni at 2.84 Å and 4 Y at 3.31 Å", "Ge1 and Ge2": "4 Ni at 2.37 Å, 4 Ge at 2.84 Å and 4 Y at 3.15 Å [distorted cuboctahedron]", "Ge3": "3 Ni (1 at 2.31 and 2 at 2.50 Å), 2 Ga at 2.50 Å and 4 Y at 3.06 Å"}, "shortest_distances_of_other_pairs_Å": {"Ni–Ni": 3.79}, "lowest_mixture_of_other_formulas": [{"formula": "YNiGe2", "space_group": "Cmcm", "share_of_atoms": 0.667, "formation_energy_eV_per_atom": -0.745, "structure_is_from": "the Materials Project"}, {"formula": "Ni2Ga3", "space_group": "P-3m1", "share_of_atoms": 0.167, "formation_energy_eV_per_atom": -0.426, "structure_is_from": "the Materials Project"}, {"formula": "YNi2Ge2", "space_group": "I4/mmm", "share_of_atoms": 0.167, "formation_energy_eV_per_atom": -0.717, "structure_is_from": "the Materials Project"}], "energy_above_that_mixture_meV_per_atom": 29}, "structure": {"cell": {"a": 4.016, "c": 10.121}, "sites": [["Y", "2g", 0, 0.5, 0.2597], ["Ni", "1a", 0, 0, 0], ["Ni", "2g", 0, 0.5, 0.624], ["Ga", "1b", 0.5, 0.5, 0], ["Ge", "1c", 0.5, 0.5, 0.5], ["Ge", "1d", 0, 0, 0.5], ["Ge", "2g", 0, 0.5, 0.8523]], "relaxed_in": "r²SCAN", "before_relaxation": {"source": "a calculated one from the Alexandria database", "space_group": "P-4m2", "cell": {"a": 4.052, "c": 10.222}, "sites": [["Y", "2g", 0, 0.5, 0.2582], ["Ni", "1a", 0, 0, 0], ["Ni", "2g", 0, 0.5, 0.625], ["Ga", "1b", 0.5, 0.5, 0], ["Ge", "1c", 0.5, 0.5, 0.5], ["Ge", "1d", 0, 0, 0.5], ["Ge", "2g", 0, 0.5, 0.8519]]}}, "notes_on_the_results": {"notes": ["The formation energy is relative to hcp Y (ferromagnetic in r²SCAN, unlike the real metal; the moments lower that metal by about 40 meV per Y atom), ferromagnetic fcc Ni, α-Ga and diamond Ge.", "No lower state came from starting with parallel or opposed spins."]}, "run_times": {"relaxation_and_ground_state": ["The learned potential PET-OMat, first guess at the structure, which DFT may not use (10 atoms): 10 s on 4 vCPUs (AMD EPYC).", "r²SCAN single point, 11 runs: from 13 s (10 atoms, 196 k-points, light settings) to 57 s (20 atoms, 98 k-points, spin-polarised, light settings) on 4 vCPUs (AMD EPYC), summing to 5.0 min.", "r²SCAN single point (20 atoms, 108 k-points, spin-polarised, light settings): 29 s on 16 vCPUs (AMD EPYC).", "r²SCAN relaxation (10 atoms, 256 k-points, 6 steps): 16 s on 16 vCPUs (AMD EPYC).", "r²SCAN single point with band energies (10 atoms, 294 k-points, bands at 148 k-points): 13 s on 16 vCPUs (AMD EPYC).", "Together these used 36 vCPU-minutes."]}}